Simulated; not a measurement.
{"formula": "Rh2Si", "space_group": "Fm-3m", "property": "Bader charges", "method": {"name": "r²SCAN, with Bader's analysis of the density", "program": "our DFT code", "known_error": "In our tests on over 100 crystals, our DFT code's and VASP's mean charges of an element differed by 0.01 e in the median, and by about 0.3 e at most, in perchlorates, where our DFT code's match a calculation with all the electrons."}, "notes": ["A Bader charge is not an oxidation state: in a salt it's usually smaller, and in an alloy it also counts how the atoms share the space.", "Our own script averages the atoms' charges, and gives any maximum of the density on a bond between two like atoms of a non-metal or metalloid to those atoms.", "Electrons between the atoms, as in an electride, count as an atom's unless the density has a maximum there."], "values": {"mean_charges_e": {"Rh": -0.59, "Si": 1.18}, "mean_basin_volumes_Å3": {"Rh": 17.2, "Si": 8.9}}, "structure": {"cell": {"a": 5.572}, "sites": [["Rh", "8c", 0.25, 0.25, 0.25], ["Si", "4a", 0, 0, 0]], "relaxed_in": "r²SCAN", "starting_structure": "a calculated one from the Alexandria database"}, "ground_state": {"method": "r²SCAN", "program": "our DFT code", "energy_above_hull_meV_per_atom": 0, "magnetic_order": "none"}, "run_times": {"this_property": ["Our DFT code, r²SCAN single point with Bader charges (3 atoms, 17×17×17 k-mesh): 5 s on 4 vCPUs (Intel Xeon)."]}}